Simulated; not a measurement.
{"film": "amorphous In–Ga–Zn oxide (In:Ga:Zn = 1:3:2)", "defect": "a doubly ionised oxygen vacancy", "series": "Oxygen vacancies in whole cells of amorphous In–Ga–Zn oxides, from film to film", "method": "Plane-wave PAW DFT in our DFT code, at the one k-point (¼, ¼, ¼) and at the film's own fixed lattice. r²SCAN found the structures, with the middle of a smooth cutoff at 330 eV in the searches and then at 540 eV. HSE06, DD-PBE0 and HISS are single points at those structures, at 510 eV. DD-PBE0 has 1/ε∞ = 0.294 of exact exchange, by the film's calculated ε∞, and HISS is a double range-separated hybrid. An even number of electrons was relaxed without spin, and then tested for a lower magnetic state in r²SCAN, but not in the hybrids. \"HSE06, relaxed\" has each structure converged again in HSE06. The search alone was at the k-point (½, ½, ½). A site is named by the metals about its O in the perfect film. A vacancy's site is the O's place that is left over when all O are matched to those by the least movement. The vacancy was relaxed at every O, and again with each near O halfway into it. Further starts came from a learned potential, which relaxed nine hard shakes at every O, and annealed the 16 lowest sites for 16 ps at up to 900 K. The neutral vacancy was relaxed at every O and about the lowest ionised forms, with metals drawn together, but had no anneal of its own, which may raise the level. A neutral form counts only if it keeps its electrons, though one that gives them to the conduction band may lie lower. A minimum or a hop wasn't kept if its atoms that move over 0.5 Å (16 or more, for a neutral form) form a chain across the cell, and so join their own images. A glass can relax for good when it's disturbed. So at low or limiting minima the defect was undone and the film relaxed, and any gain of over 0.05 eV was added back there, and at each minimum that is nearer to that film than to the first. That test can miss a gain, so a low site may still owe some of its depth to one. It can also find a gain that a form hadn't taken, which puts that form too high. A vacancy's O was put back in its own place and in other holes, 24 of them for the lowest sites. A minimum's chain across the cell was counted from the first film. But once the search had ended, up to two refused minima of charge +2 were tested further, if they lay over 0.05 eV under the lowest and had no chain as counted from a film that had relaxed for good. Each was kept if it stayed that low after more tests for a gain, and also after allowing for its change against plain vacancies in a cell four times as large. A gain that those tests found was also added back at any kept minimum that is nearer to its film than to every earlier one. The table's energies are r²SCAN single points at 540 eV on the search's structures. An O's lowest minimum may also be one that the search for hops came upon, and the low sites were searched hardest. The cell's lowest were relaxed again at 540 eV. A linear fit of ours, of the hybrids' energies to interatomic distances, then picked any further minima of charge +2 that a hybrid might put under the lowest, and up to three of those were converged too. One was passed over if it lay in another relaxed film, or if its own or a neighbour's undoing showed a gain in r²SCAN, or by that fit one of over half its depth in a hybrid. No value is the fit's. A formation energy has the Fermi level at the same method's conduction edge, with the atoms at rest, counts O from ½O₂ and H from ½H₂, and has Kumagai and Oba's correction for a charge's images, as the mean over the cell's converged structures at that charge. The level is the Fermi level at which the lowest forms that were found at the two charges tie, wherever they lie in the cell. It's counted from that edge, so one in the gap is negative. Lengths, charges and harmonic wavenumbers are r²SCAN's. In, Ga and Zn count as bonded to O within 2.65, 2.35 and 2.5 Å, and to H within 2.45, 2.2 and 2.25. A bond to O is broken or made if it passes that by 0.15 Å on both sides.", "film's_making": "The film is modelled by 8 cubic, periodic and stoichiometric cells of 168 atoms, with no surface and no hydrogen of their own. A learned potential cooled each from a melt, at 10 K/ps from 1,900 to 700 K, at no pressure. r²SCAN relaxed the cells to zero pressure, though a cube keeps a shear stress of about 1 GPa, and aged them: it put a vacancy (neutral, and +2) or a proton at each O, or a hydride beside each metal atom, relaxed, undid that and relaxed again, and kept any form that was over 0.04 eV lower with no O–O or metal–metal bond. A wider search can still find lower ones. A sputtered or ALD film isn't made so, and its structure may differ.", "known_errors": "In six cells of different compositions, r²SCAN's search for the ionised vacancy went on with more starts at every O, about 65% more hops and a longer anneal at 1,000 K, which lowered the lowest site in two, by 0.05 and 0.15 eV (2 and 10% of the long-range barrier). None of those cells was of lowered density. A minimum that is nearer to several relaxed films than to the first takes the greatest of their gains, which may be too much. At the search's own sites every method takes r²SCAN's gain, which the lowest has in about a third of the cells. Some of a site's depth in a hybrid may be a gain of the film's that r²SCAN lacks. The remaining tests were of defects at single sites in such films. Forms in five compositions were relaxed again in cells eight times as large, in r²SCAN at the lower cutoff and with no new search. Some bare vacancies then gave their electrons to the band, and fell by 0.4 to 1.5 eV (30% of r²SCAN's gap or more), so the small cell can hold forms that a film wouldn't. They were all three neutral ones whose filled level lay within 0.3 eV of the conduction edge, three of 13 from there to 0.7, and seven of nine at +1 within 0.6, but none of 13 deeper forms. With electrons kept at the defect, 39 levels moved by 0.05 eV (root mean square; 4% of that gap), and 81 formation energies by 0.06, but 20 others, in which more than five atoms move over 0.5 Å, by 0.18 (15%). At the same structures, 16 r²SCAN levels differed in VASP by 0.04 eV, and 40 formation energies by 0.07 (root mean squares; 3 and 5% of the gap). From each method's conduction edge, 29 levels lay on average 0.57 eV higher in r²SCAN than in the RPA with G₀W₀'s edge, and 0.40 higher in HSE06 (19 and 14% of G₀W₀'s gap). DD-PBE0's and HISS's differed from the RPA's by 2 and 5% of it (root mean squares), though their gaps are 17% wider.", "lab_check": "We found no measured thermodynamic level or formation energy of this defect in an amorphous film, so those and their trends with composition are unchecked. In crystalline ZnO, each method makes the vacancy deep, with no stable +1 charge, as is observed. Its filled level's depth there was 32% (1.0 eV) less than its absorption peak's energy in HSE06, which misses our bar of 0.8 eV, and 9 to 11% less in DD-PBE0 and HISS. With no bar set, 53 neutral vacancies' filled levels in amorphous InGaZnO₄ were compared with the mean optical depths of states in two sorts of transistor, which were put down to vacancies only by comparison with DFT. On average HSE06's were 17 and 31% too shallow, DD-PBE0's 36 and 13% too deep, and HISS's within 15%. HSE06's gap of amorphous InGaZnO₄ is 21% under measured ones, and DD-PBE0's and HISS's are 8 to 9% over.", "cell": {"name": "cell 8", "atoms": "In12 Ga36 Zn24 O96", "side_Å": 12.84, "film's_density_g/cm³": 5.48, "defects_per_cm³": "5e+20"}, "table_in_r²SCAN": {"columns": "the O that was taken out and its metals; after a plain relaxation, the O whose place is vacant, the furthest move of an atom in Å and the energy; and the energy of the lowest minimum that was found with the first O's place vacant. Energies are in eV, over the table's lowest.", "rows": ["72 Ga2Zn 72 1.0 2.68 2.68", "73 Ga2Zn 73 1.0 2.11 2.11", "74 Ga2Zn 74 1.4 2.36 2.32", "75 Ga2Zn 145 2.8 0.83 2.86", "76 Ga3 76 1.0 1.93 1.72", "77 InGaZn 77 1.0 1.38 1.38", "78 InGa2 78 0.7 1.81 1.67", "79 Ga2Zn 79 1.2 2.83 2.83", "80 InGa2Zn 80 0.8 2.94 2.91", "81 InZn2 81 1.4 1.64 1.31", "82 In2GaZn 82 1.5 1.10 0.60", "83 InGa3 165 2.4 0.19 1.20", "84 InGa2 88 1.8 1.28 3.59", "85 InZn2 85 1.0 2.12 2.12", "86 InGa2Zn 86 1.4 1.87 1.28", "87 InGaZn2 87 1.3 2.16 1.72", "88 Ga2 88 1.1 1.67 1.20", "89 In2Ga 89 1.0 2.20 2.20", "90 Ga3 90 1.5 3.94 3.94", "91 InGa2 91 1.7 1.98 1.98", "92 In2Ga2 165 2.4 0.26 1.74", "93 InGa2 93 0.9 2.21 1.75", "94 InGa2 94 1.2 1.20 1.20", "95 InGa2 95 1.3 1.55 1.55", "96 Ga3 96 1.1 1.92 1.30", "97 InZn2 97 1.0 1.24 1.04", "98 InGa2 164 2.2 0.64 2.05", "99 InZn3 99 0.8 1.88 1.56", "100 GaZn2 100 1.1 2.03 2.03", "101 InGa2 101 1.4 1.40 1.11", "102 InGaZn 102 0.8 1.72 1.32", "103 Ga2Zn 103 1.0 1.51 1.33", "104 Ga2Zn 104 0.7 0.11 0.11", "105 InGa2 105 1.5 2.08 2.08", "106 Ga2Zn 106 1.2 0.99 0.96", "107 InGaZn2 107 1.0 1.50 0.54", "108 GaZn3 156 1.5 1.19 0.48", "109 InGa2 102 2.0 1.32 2.03", "110 In2GaZn 110 0.6 1.21 1.21", "111 In2Ga 111 0.5 3.07 3.07", "112 InGaZn 112 0.9 1.59 1.59", "113 InGa2 106 1.6 1.76 2.54", "114 InGaZn 114 0.6 1.15 1.01", "115 GaZn3 115 0.7 0.89 0.40", "116 InGaZn2 116 0.7 2.07 0.58", "117 InGa2Zn 117 1.0 3.06 3.06", "118 Ga2Zn 118 1.2 2.43 2.43", "119 GaZn2 119 1.1 2.30 2.30", "120 InGaZn 120 1.5 2.69 2.68", "121 InGaZn2 165 2.9 0.19 1.66", "122 Ga3 122 1.0 0.40 0.40", "123 InGa2 123 1.5 2.14 2.14", "124 InGa2Zn 124 0.7 1.50 1.50", "125 In2Zn2 125 0.8 1.23 1.23", "126 Ga2Zn 126 1.1 1.87 1.87", "127 In2Ga 127 0.8 3.10 2.98", "128 Ga2Zn 128 0.8 3.35 3.35", "129 Ga2Zn 129 0.9 1.78 1.59", "130 InZn2 130 0.7 0.80 0.63", "131 InGaZn 131 0.5 2.39 1.94", "132 Ga3Zn 78 1.5 1.67 2.13", "133 InGa2 133 0.7 1.69 1.67", "134 Ga2Zn 134 1.0 2.84 2.84", "135 Ga2Zn 77 2.5 1.51 2.78", "136 InGaZn2 136 1.0 1.57 1.54", "137 Ga2Zn2 137 0.7 1.79 1.79", "138 GaZn2 138 1.0 1.69 1.69", "139 InGaZn2 139 1.2 2.23 2.23", "140 Ga2Zn 140 1.4 1.14 1.13", "141 InGaZn 141 0.8 1.08 0.98", "142 Ga3 119 3.0 2.30 none", "143 In2Ga 143 0.9 1.95 1.27", "144 GaZn2 144 1.9 1.53 1.53", "145 InGaZn 145 1.4 0.83 0.83", "146 In2GaZn 146 1.1 1.95 1.88", "147 InGa2 147 0.5 3.21 2.17", "148 Ga2Zn 148 1.0 2.58 1.88", "149 Ga2Zn 149 1.5 1.39 1.12", "150 GaZn3 150 1.0 2.41 1.99", "151 Ga2Zn 151 0.8 2.77 2.17", "152 Ga2Zn2 152 1.7 2.34 2.28", "153 InGaZn2 153 0.9 2.81 2.81", "154 In2Ga 154 0.7 1.76 1.76", "155 InGaZn2 155 1.5 1.53 1.40", "156 InGa2Zn 165 1.6 0.19 0.13", "157 Ga2Zn 157 1.3 2.34 2.11", "158 Ga2Zn 137 1.6 1.91 2.34", "159 InGaZn2 159 1.4 1.78 1.74", "160 Ga2Zn 160 0.8 1.85 1.84", "161 GaZn3 161 1.2 1.74 1.46", "162 Ga2Zn 124 2.7 1.50 2.04", "163 Ga2Zn 163 0.6 3.50 3.50", "164 In2Ga 164 0.9 0.91 0.62", "165 InGa2Zn 165 1.0 0.19 0.00", "166 In2Ga 166 0.7 1.46 1.34", "167 InGaZn 167 0.9 2.17 2.17"], "after_a_plain_relaxation": {"mean_eV": 1.78, "standard_deviation_eV": 0.78, "mean_by_metals_eV": {"In2GaZn": "1.42 at 3 sites", "InZn2": "1.45 at 4 sites", "GaZn3": "1.56 at 4 sites", "InGa2Zn": "1.62 at 6 sites", "InGaZn": "1.67 at 9 sites", "InGa2": "1.73 at 14 sites", "InGaZn2": "1.76 at 9 sites", "GaZn2": "1.89 at 4 sites", "Ga2Zn": "2.01 at 23 sites", "In2Ga": "2.06 at 7 sites", "Ga3": "2.10 at 5 sites"}}}, "cell's_gap_eV": {"r²SCAN": 1.59, "HSE06": 2.72, "DD-PBE0": 3.86, "HISS": 3.68, "HSE06, relaxed": 2.79}, "lowest_at_charge_+2": [{"site": "O 165 (InGa2Zn)", "its_metals_in_the_perfect_film_(and_how_many_O_each_has)": "Ga at 1.96 Å (5 O), Zn at 2.04 Å (5 O), In at 2.11 Å (6 O), Ga at 2.16 Å (5 O)", "film's_change": {"furthest_move": "O by 1.36 Å", "move_over_0.5_Å": "6 O, 3 Ga and 2 In", "bonds_broken": "3 In–O, 2 Ga–O and 1 Zn–O", "bonds_made": "2 In–O, 6 Ga–O and 1 Zn–O"}, "atoms_within_3.5_Å_xyz": "O -0.55 1.11 -0.65; In 1.28 1.49 0.37; Ga -2.19 0.84 0.15; Zn 1.76 -0.97 -1.27; Ga -0.51 -0.54 2.30; O -2.03 -0.67 1.19; O 0.13 -2.06 1.47; O 0.69 0.80 2.31; O 2.48 -0.64 0.49; In -1.13 -2.49 -0.25; O 0.61 -2.48 -1.45; Zn -0.29 1.50 -2.56; O 1.03 0.04 -2.89; Ga 1.98 -2.13 1.46; O 2.43 1.80 -1.33; O -1.84 -1.75 -2.15", "formation_energy_eV": {"r²SCAN": 2.5, "HSE06": 2.72, "DD-PBE0": 3.71, "HISS": 3.67, "HSE06, relaxed": 2.77}}, {"site": "O 104 (Ga2Zn)", "its_metals_in_the_perfect_film_(and_how_many_O_each_has)": "Ga at 1.91 Å (4 O), Ga at 1.94 Å (5 O), Zn at 2.01 Å (4 O)", "film's_change": {"furthest_move": "Ga by 0.74 Å", "move_over_0.5_Å": "1 Ga and 2 Zn", "bonds_broken": "1 In–O and 1 Zn–O", "bonds_made": "1 Ga–O and 1 Zn–O"}, "atoms_within_3.5_Å_xyz": "O 0.33 -2.07 -0.80; Ga 0.86 -0.69 -1.97; Zn 1.75 1.00 1.66; O -0.05 1.51 2.13; Ga -1.11 -2.36 0.28; Ga -1.31 2.28 1.00; O -2.57 1.35 -0.01; O -0.74 -0.49 -2.85; O 1.85 0.84 -2.19; O -2.71 -1.49 -0.42; O 2.25 -0.83 2.06; O 3.04 -0.86 -0.65; O -0.29 3.28 -0.16; O -0.82 -2.44 2.08; O 2.71 1.96 0.23; Ga -3.27 -0.15 0.84", "formation_energy_eV": {"r²SCAN": 2.61, "HSE06": 2.84, "DD-PBE0": 3.81, "HISS": 3.76, "HSE06, relaxed": 2.89}}, {"site": "O 156 (InGa2Zn)", "its_metals_in_the_perfect_film_(and_how_many_O_each_has)": "Ga at 1.98 Å (5 O), Zn at 2.00 Å (4 O), Ga at 2.08 Å (5 O), In at 2.23 Å (6 O)", "film's_change": {"furthest_move": "Zn by 1.46 Å", "move_over_0.5_Å": "5 Zn, 12 O and 3 Ga", "bonds_broken": "1 In–O, 4 Ga–O and 8 Zn–O", "bonds_made": "6 Ga–O and 8 Zn–O"}, "atoms_within_3.5_Å_xyz": "O 0.52 -1.39 0.27; O -1.74 0.59 0.53; Zn 0.66 -0.80 -1.64; Ga -1.23 -1.20 0.97; In 2.08 -0.47 1.34; O -1.18 -0.61 -2.43; O 0.50 2.60 0.79; O 1.04 1.06 -2.36; Ga -1.24 2.13 1.32; Zn 1.81 2.12 -0.85; Zn -2.70 0.06 -1.14; O -0.69 -0.96 2.79; O 3.00 0.36 -0.33; O -2.56 -1.84 -0.15; O 1.61 1.04 2.67", "formation_energy_eV": {"r²SCAN": 2.62, "HSE06": 3.0, "DD-PBE0": 4.07, "HISS": 4.23, "HSE06, relaxed": 3.04}}], "lowest_at_charge_0,_from_216_starts": [{"site": "O 130 (InZn2)", "trapped_electrons": {"of_the_highest_filled_level": "Zn with 2 O has 24% (and gains 0.51 e), In with 4 O has 22% (and gains 0.61 e)", "closest_of_those_metals": "Zn–In at 2.70 Å, against 3.45 in the perfect film"}, "film's_change": {"furthest_move": "Zn by 0.69 Å", "move_over_0.5_Å": "2 Zn", "bonds_broken": "1 Zn–O", "bonds_made": "1 Zn–O"}, "atoms_within_3.5_Å_xyz": "Zn -0.79 0.16 1.13; In 0.12 -1.55 -0.77; Zn 1.04 2.24 -1.01; O -1.74 1.87 0.85; O -0.59 1.92 -1.88; O 1.24 -0.61 -2.38; O 1.82 -2.24 0.44; O 0.05 0.52 2.94; Ga -1.22 0.46 -2.77; O -1.45 -1.42 -2.52; O 2.81 1.58 -1.06; O -0.67 -2.78 1.85", "formation_energy_eV": {"r²SCAN": 3.05, "HSE06": 2.86, "DD-PBE0": 2.94, "HISS": 3.27, "HSE06, relaxed": 2.86}}, {"site": "O 166 (In2Ga)", "trapped_electrons": {"of_the_highest_filled_level": "In with 4 O has 17% (and gains 0.65 e), Ga with 3 O has 15% (and gains 0.54 e)", "closest_of_those_metals": "In–Ga at 2.62 Å, against 3.28 in the perfect film"}, "film's_change": {"furthest_move": "O by 0.63 Å", "move_over_0.5_Å": "1 O", "bonds_broken": "1 Zn–O", "bonds_made": "1 Zn–O"}, "atoms_within_3.5_Å_xyz": "Ga -0.68 -0.88 -1.18; In -0.18 -1.19 1.37; O 0.16 0.51 -2.16; In 0.50 2.27 -0.89; O -0.84 0.41 2.66; O -2.47 -0.56 -1.55; O 2.45 1.74 -0.48; O -1.66 2.48 -0.76; Zn 3.08 0.00 -0.10; O 2.43 -1.69 -0.95; O 1.57 -0.67 2.64; O -0.30 -2.50 -2.00; Ga -2.96 1.18 -1.09; O 0.63 -3.28 0.72; Ga 1.21 -3.08 -1.06", "formation_energy_eV": {"r²SCAN": 3.07, "HSE06": 2.86, "DD-PBE0": 2.95, "HISS": 3.27, "HSE06, relaxed": 2.85}}], "level_(+2/0)_from_the_conduction_edge_eV": {"r²SCAN": 0.27, "HSE06": 0.07, "DD-PBE0": -0.39, "HISS": -0.2, "HSE06, relaxed": 0.04}, "methods_agree_on_its_sign": false, "notes": ["The defect was undone at 61 minima of charge +2, and the film gained under 0.05 eV at each.", "At 540 eV, 1 of the search's low minima became the same structure as another, which is counted once."], "run_times": ["rough r²SCAN relaxations of a search, in our DFT code, 117 runs (167 atoms): 383 to 1,766 s each on 4 vCPUs (AMD EPYC, Intel Xeon).", "relaxations with a learned potential, and not DFT, 2 runs (167 atoms): 88 to 89 s each on one shared H100.", "anneals by molecular dynamics, and relaxations with a learned potential, and not DFT, 2 runs (167 atoms): 324 to 414 s each on one shared H100.", "r²SCAN single points at the search's sites, with the search for lower states, in our DFT code, 7 runs (167 atoms): 25 to 82 s each on one H200.", "r²SCAN relaxation and single point, in our DFT code, 3 runs (167 to 168 atoms): 273 to 568 s each on 8 vCPUs (AMD EPYC, Intel Xeon).", "single points in HSE06, DD-PBE0, HISS, with the search for lower states, in our DFT code (167 atoms): 63 s on one H100.", "HSE06 relaxation and single point, in our DFT code, 2 runs (167 atoms): 23 s each on one H100.", "single points in HSE06, DD-PBE0, HISS, with the search for lower states, in our DFT code (167 atoms): 608 s on 16 vCPUs (AMD EPYC).", "HSE06 relaxation and single point, in our DFT code (167 atoms): 450 s on 16 vCPUs (AMD EPYC).", "single points in HSE06, DD-PBE0, HISS, with the search for lower states, in our DFT code, 20 runs (167 to 168 atoms): 35 to 43 s each on one H200.", "HSE06 relaxation and single point, in our DFT code, 7 runs (167 to 168 atoms): 19 to 28 s each on one H200.", "rough r²SCAN relaxations of a search, in our DFT code (168 atoms): 57 s on 8 vCPUs (Intel Xeon).", "single points in r²SCAN, HSE06, DD-PBE0, HISS, with the search for lower states, in our DFT code (168 atoms): 141 s on one H200.", "single points in HSE06, with the search for lower states, in our DFT code (168 atoms): 35 s on one H200.", "r²SCAN relaxation and single point, in our DFT code, 7 runs (167 atoms): 11 to 15 s each on one H200.", "the whole cell's rough r²SCAN force constants, by finite differences, in our DFT code, 17 runs (167 atoms): 107 to 130 s each on one H200.", "r²SCAN saddle search and single point, in our DFT code, 12 runs (167 atoms): 12 to 15 s each on one H200.", "HSE06 saddle search and single point, in our DFT code, 12 runs (167 atoms): 22 to 29 s each on one H200.", "the whole cell's rough r²SCAN force constants, by finite differences, in our DFT code, 2 runs (167 atoms): 124 to 125 s each on one H100.", "the molecule O₂ in each method, in our DFT code (2 atoms): 68 s on one H200."]}